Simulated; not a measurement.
{"formula": "PrSeF", "space_group": "P4/nmm", "property": "orbital make-up of the electronic states", "method": {"name": "r²SCAN, with Löwdin's projections of the states", "program": "our DFT code", "known_error": "In our tests on 61 crystals, our DFT code and VASP agreed within 0.05 eV on a centre and 1 point on a share nine times in ten, but another choice of orbitals often changes a share by 10 to 60% of itself, and typically moves a centre by 0.1 eV, or by 0.3 for an early metal's d and 0.7 for a metal's p."}, "notes": ["Our DFT code projects the states on free atoms' orbitals, made orthogonal by Löwdin's method, and our own script averages over energy, so counts and shares are approximate.", "A shell's centre is the mean energy of the middle 80% of its filled states, over all its element's atoms, and its marks are the means around their 10% and 90% points. Its count includes its share of the bonds, so a formally empty shell has one too.", "What a shell has below the lowest energy that is counted, as in the 2s bands of N, O and F, is left out, so its count can be short.", "Energies are from the valence-band top, and states are counted down to −12 eV. A shell may have gaps between its marks, so its centre is a mean and needn't be a level. Weight in a distant band can pull a mark far out, and the centre too.", "The shares of the highest filled and the lowest empty state are means over any states that are degenerate with them. Those within 0.3 eV can differ, since a flatter band nearby can outweigh that state.", "The rest of the states lies in shells that aren't named, such as most elements' outer s, or in no orbital, as between the atoms. Most metals' empty p shells aren't projected on, so their neighbours' counts and shares take in part of that weight.", "The d shell of Pr is wide enough to take in part of the neighbours' states, so its weight in the filled states can be too high.", "These states are calculated without spin–orbit coupling, which would split Se 4p.", "The remaining notes are on the crystal's structure and ground state.", "Pr is calculated as trivalent, with its 4f electrons held in the core, so their moment and levels are left out. Its PAW file is pslibrary's, regenerated with an added f projector that was set by agreement with VASP.", "Pr's filled 4f level can really lie above the anions' bands, and narrow the gap greatly.", "The gap in r²SCAN is typically 20 to 30% too narrow, by our tests."], "caution": "The crystal's structure or ground state is in some doubt; see the notes after the results.", "structure": {"origin_choice": 2, "cell": {"a": 4.085, "c": 7.183}, "sites": [["Pr", "2c", 0.25, 0.25, 0.2173], ["Se", "2c", 0.25, 0.25, 0.6483], ["F", "2a", 0.75, 0.25, 0]], "relaxed_in": "r²SCAN", "starting_structure": "a calculated one, made by putting other elements into a structure from the Materials Project or the Crystallography Open Database and relaxing it with the learned potential PET-OMat"}, "values": {"filled_shells": {"Pr 5d": {"electrons_per_atom": 1.5, "centre_eV": -3.41, "lower_mark_eV": -9.5, "upper_mark_eV": -0.9}, "Se 4p": {"electrons_per_atom": 4.7, "centre_eV": -1.71, "lower_mark_eV": -3.0, "upper_mark_eV": -0.6}, "F 2p": {"electrons_per_atom": 5.6, "centre_eV": -5.91, "lower_mark_eV": -6.5, "upper_mark_eV": -5.1}}, "shares_within_0.3_eV_of_the_valence_band_top_percent": {"Se 4p": 87, "Pr 5d": 6, "F 2p": 2, "the rest": 4}, "shares_within_0.3_eV_of_the_conduction_band_bottom_percent": {"Pr 5d": 89, "Se 4p": 2, "the rest": 9}, "shares_of_the_highest_filled_state_percent": {"Se 4p": 92, "Pr 5d": 4, "F 2p": 1, "the rest": 2}, "shares_of_the_lowest_empty_state_percent": {"Pr 5d": 90, "the rest": 10}}, "ground_state": {"method": "r²SCAN", "program": "our DFT code", "energy_above_hull_meV_per_atom": 0, "magnetic_order_without_4f_moments": "none"}, "notes_on_the_results": {"notes": ["The remaining notes are on the crystal's structure and ground state.", "Only estimates put some other structures of this formula higher, so one may still be lower. They rest partly on a stored DFT result in VASP's r²SCAN+D4, shifted by a fit to the scale of our DFT code's r²SCAN, and partly on a structure that a learned potential relaxed, and DFT didn't."]}, "run_times": {"this_property": ["Our DFT code, r²SCAN single point with density of states (6 atoms, 144 k-points, 1,568-point k-mesh for the density of states): 20 s on 4 vCPUs (Intel Xeon)."]}}